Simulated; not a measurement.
{"title": "A matched pair for the selective deposition of Ru: Ru(dmpd)₂, with aniline as the inhibitor, on Ru(0001) and on SiOCH", "precursor": "Ru(dmpd)₂ [bis(2,4-dimethylpentadienyl)ruthenium]", "inhibitor": "aniline", "co-reactant": "H₂ [hydrogen]", "series": ["Selective deposition: each precursor, after aniline, on two surfaces. The first is bare Ru(0001), and the second is methylated amorphous SiO₂ (a model of SiOCH), with 2.8 Si–CH₃ and 1.4 OH per nm²", "Selective deposition: Ru(dmpd)₂ [bis(2,4-dimethylpentadienyl)ruthenium], after each inhibitor, on two surfaces. The first is bare Ru(0001), and the second is methylated amorphous SiO₂ (a model of SiOCH), with 2.8 Si–CH₃ and 1.4 OH per nm²"], "method": "Plane-wave PAW DFT, on periodic slabs. Learned potentials quenched any glass and proposed the poses and paths, and r²SCAN+rVV10 refined the lowest, so it gives the structures, bond lengths and charges. The other functionals' energies are single points on those structures, with hybrids only where the slab has a gap. A lower pose or path may exist, and only a few sorts of first reaction were searched. On a layer those were up to three sorts at what is left of the surface, and one attack on the inhibitor.", "known_errors": "Such calculations failed our test of whether they predict a measured selectivity. A kinetic rule, which we fixed beforehand, turned their energies into a call of growth on one surface, on the other, or with no selectivity. It was right for 22 of 50 published cases (44%), where always saying “no selectivity” is right for 25. Of the 25 selective cases it got 6 and had 3 backwards, and it called 9 of the other 25 selective. Where all the functionals agreed it was right for 19 of 38. On 24 further cases it got 11, as does that same guess. This tests the slabs, the energies and that rule together, and says nothing of any one energy's accuracy. The simpler comparisons of rates that are given here weren't tested themselves, and neither they nor the methods' agreement should be read as a forecast of whether or where a film grows. Each surface is one small, ideal patch, which is taken to stay as it is. A rate is that of the most reactive site that was found, however scarce, so a face with few such sites can seem as reactive as one with many. Steps, grain boundaries, dirt, later reactions, the precursor's decomposition in the gas and the growth of nuclei are left out, so a ratio of first steps' rates isn't a film's selectivity. This method's transition states missed our check against measurements: r²SCAN+rVV10 put 18 of 19, mostly of small molecules on silicon and metals, lower against the gas than experiments do, and was off by 0.38 eV on average (76% of their mean size, or 3.7 decades in a rate at 250 °C), and rev-vdW-DF2 by 0.30 eV (59%). A second check judged r²SCAN+rVV10's mean errors by pass marks that we fixed beforehand. Its measurements are mostly of small molecules, and its desorptions mostly of weakly bound ones, near 200 K. The 55 free-energy barriers to desorption from metals were 22% off, mostly too high, which passes, but is no better than guessing one value for all (rev-vdW-DF2 was 30% off, mostly too low, and misses). Without Au and Ag r²SCAN+rVV10's error is 32%, which would miss. The 31 on bare oxides and graphite were 18% off, which passes (rev-vdW-DF2 was 29% off, and misses). The 20 prefactors of desorption were 1.5 decades off, mostly too high, which only just passes, but is no better than guessing one value for all. The 16 free-energy barriers to a first reaction on metals were 26% off, mostly too low, which misses (rev-vdW-DF2 was 26% off, mostly too low, and misses). The 14 free-energy barriers to a layer's decomposition on metals were 51% off, mostly too high, which misses, and is no better than guessing one value for all (rev-vdW-DF2 was 50% off, and misses). The worst was four times too high, in a perfect layer that left its fragments no free site, and 3 more layers gave no value. The 10 chances that a precursor reacts at a collision were 4.2 decades off, too high in 8, which misses, and is no better than guessing one value for all (rev-vdW-DF2 was 4.0 decades off, too high in 8, and misses). About half of those references are our estimates from the dose that saturates a face, whereas the calculation is for its best site. The 12 chances that H₂ or CH₄ reacts at a collision with a metal were 1.6 decades off, too high in 12, which passes (rev-vdW-DF2 was 1.0 decades off, too high in 10, and passes). The 43 full layers' densities were 27% off, which misses. On metals the outcome was right for 42 of 43 molecules that react on heating, and 18 of 27 that leave whole, which misses. Another 5 of its slowest cases hadn't ended. No rate was checked for a precursor of Mo, Ru or Hf, on a native oxide, or for any precursor on a layer. The SiOCH slab may not be in its lowest form. ", "definitions": "Energies are electronic ones, in eV, with no zero-point term. A binding energy, a top and a reaction energy count from the surface and the molecule apart, and are negative where they lie lower. A reaction's top is its highest saddle, or what stands in for one, and its products may lie higher still. Its barrier is that top above the whole molecule's bound state, as it's given. No barrier was searched between that state and the gas or a path's start, so the desorption barrier is taken as the binding's size. A reaction's values are those of the site where its path was followed, and its product may lie lower at another. A table of the fastest reaction's rates takes each method's own fastest at each temperature. But on a layer each reaction's way in from the gas was followed too, and gives the top where it's the harder step. A layer's loss counts from the intact layer, with any co-reactant apart. It's that of one of the better-held molecules, so a weaker one may go sooner, and the last ones later. A method that has no value for it is given r²SCAN+rVV10's in the fates. Those and the uptakes are a freshly dosed layer's, before any co-reactant. A star marks what is bound to the surface, and ·H a molecule or ligand that has taken up a hydrogen.", "rates": {"about": "Rates are by transition-state theory, from each named method's energies on r²SCAN+rVV10's structures, with a value for each temperature. The spread is the range of the methods' logarithms. rev-vdW-DF2 and optB88-vdW are close kin, so their agreement shows little. Gases are ideal, with their translation, rigid rotation, symmetry number and spin. Calculated vibrations are r²SCAN+rVV10's harmonic ones, of the whole molecule and of the surface's light atoms that it engages. A small imaginary one counts as real, and any under 50 cm⁻¹ is raised to that. Estimated vibrations come from a rule of ours, which turns a gas's rigid motions into soft vibrations and is fitted to calculated ones, so their prefactors are only typical ones. On 919 calculated states, most of them outside that fit, it misses the free energy's thermal part by 12% on average (about 13-fold in a rate at 280 °C), and by far more with bulky ligands, so it's shifted to match a like calculated state where there is one. For a bulky precursor that is bonded or reacting on an insulator's layer, that shift instead comes from fits of ours to how tightly its structure is held, made on about 4,000 calculated states. With each face left out in turn, they miss those states' thermal part by 5% on average (about threefold in a rate at 250 °C). They're less sure in the most crowded states, and at a top that is no saddle. On a conductor's layer the same fits are used, and are less sure, since they were made on insulators. They're corrected there by half of their mean miss on the clean face, for that precursor or else for others. Every site is taken to cover 0.2 nm², to match the calculated one, to ignore its neighbours and to trap each molecule that strikes it while it's empty. Desorption follows from that by detailed balance. “At once” marks a constant over kT/h, about 10¹³ s⁻¹, where this theory fails and no spread is given. A reaction's rate is how fast an unreacted site is converted for good, if that were its only reaction. A product can fall back until its by-product leaves, or until a further step uses it up, which is assumed to take a second. Only the time that a site spends unreacted is counted, so a rate can exceed that step's. A layer's group that leaves as a molecule counts as lost only once it's in the gas. An H atom that splits off an arriving molecule on a metal is assumed not to return. The rate includes the wait for a molecule, so it can't exceed the collisions, and methods that all reach that limit may still differ on the barrier. Tunnelling, other conformers and a weakly bound molecule's free gliding are left out, so the spread isn't the whole error. These are single steps on an ideal face, and not rates of growth.", "celsius": [150, 250, 350], "pressures_Pa": {"precursor": 10, "inhibitor": 100, "co-reactant": 100}}, "surfaces": {"Ru(0001)": {"is": "bare Ru(0001)", "work_function_eV": {"r²SCAN+rVV10": 5.15}}, "SiOCH": {"is": "methylated amorphous SiO₂ (a model of SiOCH), with 2.8 Si–CH₃ and 1.4 OH per nm²", "note": "This is one patch of 1.5 nm² of one glass, whose sites differ from each other and from other patches'. It has strained small rings, and hollows about 5 Å deep. Its methyls are all on top, where a real low-k film also has them inside, and often pores.", "slab's_band_edges_from_the_vacuum_eV": {"r²SCAN+rVV10": {"highest_filled": -7.73, "lowest_empty": -1.43}, "HSE06-D3(BJ)": {"highest_filled": -8.57, "lowest_empty": -1.24}}}}, "precursor_on_the_clean_surfaces": {"Ru(0001)": {"doubts": ["Some of these results are doubtful; see the notes after them."], "whole_molecule": {"shortest_distances_Å": {"its Ru to the face's Ru": 2.62, "its C to the face's Ru": 2.16}, "its_most_stretched_bond": "Ru–C, by 91%", "bader_charge_of_the_bound_molecule_e": -0.93, "binding_energy_eV": {"r²SCAN+rVV10": -3.71, "rev-vdW-DF2": -3.01, "optB88-vdW": -2.71, "spread": "1.00 eV (27%)"}, "vibrations": "calculated", "desorption": {"log10_prefactor_per_second_at_250_C": 19.7, "log10_rate_constant_per_second": {"r²SCAN+rVV10": [-27.1, -18.2, -12.1], "rev-vdW-DF2": [-18.8, -11.4, -6.5], "optB88-vdW": [-15.1, -8.5, -4.0], "spread": [12.0, 9.7, 8.1]}}}, "fastest_reaction_by_r²SCAN+rVV10_at_250_C": {"equation": "Ru(dmpd)₂ → C₁₄H₂₁Ru* + H*, by C–H scission", "doubts": ["Some of these results are doubtful; see the notes after them."], "sort": "scission of one of its C–H bonds", "lengths_at_its_top_Å": {"C–H, parting": 1.42}, "bader_charge_of_the_gas's_atoms_at_its_end_e": -1.31, "barrier_eV": {"r²SCAN+rVV10": 0.06, "rev-vdW-DF2": 0.06, "optB88-vdW": 0.1, "spread": "0.04 eV"}, "top_eV": {"r²SCAN+rVV10": -3.65, "rev-vdW-DF2": -2.96, "optB88-vdW": -2.6, "spread": "1.05 eV (29%)"}, "reaction_energy_eV": {"r²SCAN+rVV10": -4.45, "rev-vdW-DF2": -3.7, "optB88-vdW": -3.37, "spread": "1.08 eV (24%)"}, "vibrations": "calculated", "notes_on_the_results": {"doubts": ["On its path the molecule comes near its periodic image, so the values include that contact.", "Its reaction energy is that of a lower form of the product, to which no way was calculated."]}}, "log10_rate_of_the_fastest_reaction_per_site_per_second": {"r²SCAN+rVV10": [4.2, 4.1, 4.1], "rev-vdW-DF2": [4.2, 4.1, 4.1], "optB88-vdW": [4.2, 4.1, 4.1], "spread": [0.0, 0.0, 0.0]}, "notes_on_the_results": {"doubts": ["The bound molecule comes within 2.5 Å of its periodic image, so its energy includes that contact.", "The bound molecule has a bond far longer than in the gas (Ru–C, by 91%), so it's only loosely called whole. Its binding, and the barriers that count from it, are those of a molecule that has already opened or partly come apart."]}}}, "inhibitor_on_the_clean_surfaces": {"Ru(0001)": {"whole_molecule": {"shortest_distances_Å": {"its C to the face's Ru": 2.15, "its N to the face's Ru": 2.21}, "its_most_stretched_bond": "C–C, by 4%", "bader_charge_of_the_bound_molecule_e": -0.29, "binding_energy_eV": {"r²SCAN+rVV10": -3.48, "rev-vdW-DF2": -3.03, "optB88-vdW": -2.75, "spread": "0.73 eV (21%)"}, "vibrations": "calculated", "desorption": {"log10_prefactor_per_second_at_250_C": 19.0, "log10_rate_constant_per_second": {"r²SCAN+rVV10": [-22.2, -14.3, -8.9], "rev-vdW-DF2": [-16.8, -10.0, -5.3], "optB88-vdW": [-13.5, -7.2, -3.0], "spread": [8.7, 7.1, 5.9]}}}, "fastest_reaction_by_r²SCAN+rVV10_at_250_C": {"equation": "aniline → NHPh* + H*, by N–H scission", "doubts": ["Some of these results are doubtful; see the notes after them."], "sort": "scission of its N–H bond", "lengths_at_its_top_Å": {"N–H, parting": 1.45}, "bader_charge_of_the_gas's_atoms_at_its_end_e": -1.01, "barrier_eV": {"r²SCAN+rVV10": 0.95, "rev-vdW-DF2": 0.91, "optB88-vdW": 0.94, "spread": "0.04 eV (4%)"}, "top_eV": {"r²SCAN+rVV10": -2.53, "rev-vdW-DF2": -2.12, "optB88-vdW": -1.8, "spread": "0.73 eV (29%)"}, "vibrations": "calculated and estimated", "log10_prefactor_per_second_at_250_C": 13.3, "notes_on_the_results": {"doubts": ["By r²SCAN+rVV10 at 250 °C its H could return within a second, so its rate holds only if that H is carried off.", "Its reaction energy is that of a lower form of the product, to which no way was calculated."]}}, "log10_rate_of_the_fastest_reaction_per_site_per_second": {"r²SCAN+rVV10": [4.1, 5.3, 5.3], "rev-vdW-DF2": [4.6, 5.3, 5.3], "optB88-vdW": [4.2, 5.3, 5.3], "spread": [0.5, 0.0, 0.0]}, "other_reactions": [{"equation": "aniline → C₆H₆N* + H*, by C–H scission", "r²SCAN+rVV10": {"top_eV": -2.55}}]}, "SiOCH": {"cell": "1.45 nm², 109 atoms before the gas, 1×1 k-points and 540 eV", "whole_molecule": {"shortest_distances_Å": {"its N to the face's H": 1.87, "its H to the face's O": 2.24}, "bader_charge_of_the_bound_molecule_e": 0.06, "binding_energy_eV": {"r²SCAN+rVV10": -0.93, "rev-vdW-DF2": -0.91, "optB88-vdW": -1.13, "HSE06-D3(BJ)": -1.05, "ωB97M-V": -0.98, "spread": "0.22 eV (24%)"}, "vibrations": "calculated", "desorption": {"log10_prefactor_per_second_at_250_C": 17.6, "log10_rate_constant_per_second": {"r²SCAN+rVV10": [7.8, 9.7, 10.9], "rev-vdW-DF2": [8.1, 9.9, 11.1], "optB88-vdW": [5.4, 7.8, 9.3], "HSE06-D3(BJ)": [6.3, 8.5, 9.9], "ωB97M-V": [7.2, 9.2, 10.5], "spread": [2.7, 2.1, 1.8]}}}, "fastest_reaction_by_r²SCAN+rVV10_at_250_C": {"equation": "aniline → NHPh* + H*, by N–H scission, opening one of the face's Si–O bonds", "doubts": ["Some of these results are doubtful; see the notes after them."], "sort": "scission of its N–H bond", "lengths_at_its_top_Å": {"N–H, parting": 1.48, "O–Si, parting": 1.95, "H–O, forming": 1.08, "N–Si, forming": 1.84}, "bader_charge_of_the_gas's_atoms_at_its_end_e": -0.11, "barrier_eV": {"r²SCAN+rVV10": 1.51, "rev-vdW-DF2": 1.56, "optB88-vdW": 1.6, "HSE06-D3(BJ)": 1.48, "ωB97M-V": 1.52, "spread": "0.12 eV (8%)"}, "top_eV": {"r²SCAN+rVV10": 0.58, "rev-vdW-DF2": 0.65, "optB88-vdW": 0.48, "HSE06-D3(BJ)": 0.43, "ωB97M-V": 0.53, "spread": "0.22 eV (38%)"}, "vibrations": "calculated", "log10_prefactor_per_second_at_250_C": 12.2, "notes_on_the_results": {"doubts": ["By r²SCAN+rVV10 at 250 °C its product mostly falls back, so its rate rests on the assumed further step, and would be higher if that is quicker."]}}, "log10_rate_of_the_fastest_reaction_per_site_per_second": {"r²SCAN+rVV10": [-7.3, -8.1, -7.2], "rev-vdW-DF2": [-9.6, -8.7, -7.4], "optB88-vdW": [-7.5, -7.0, -5.9], "HSE06-D3(BJ)": [-6.1, -7.3, -6.7], "ωB97M-V": [-6.7, -7.5, -7.1], "spread": [3.5, 1.7, 1.5]}, "other_reactions": [{"equation": "OH* + aniline → NHPh* + H₂O", "r²SCAN+rVV10": {"top_eV": 0.83, "reaction_energy_with_the_by_product_in_the_gas_eV": 0.24}}]}}, "inhibitor_layers": {"Ru(0001)": {"form": "a layer of C₆H₆N from aniline, held by N–Ru and C–Ru bonds (aniline → C₆H₆N* + ½ H₂)", "molecules_in_the_cell": 3, "molecules_per_nm2": 1.9, "height_Å": 2.6, "bonds_to_the_face": {"N–Ru": {"for_each_molecule": 1.0, "mean_Å": 2.14}, "C–Ru": {"for_each_molecule": 4.7, "mean_Å": 2.28}}, "share_of_the_face_hidden_from_above": 0.74, "widest_opening_from_above_Å": 3.6, "widest_opening_with_one_missing_Å": 6.8, "energy_of_adding_the_first_eV": {"r²SCAN+rVV10": -2.85, "rev-vdW-DF2": -2.47, "optB88-vdW": -2.26, "spread": "0.59 eV (21%)"}, "loss_by_H₂": {"equation": "C₆H₆N* + H₂ → aniline + H*", "doubts": ["Some of these results are doubtful; see the notes after them."], "top_eV": {"rev-vdW-DF2": -0.07, "optB88-vdW": 0.04}, "note": "In r²SCAN+rVV10 its top is crossed far faster than this, and the rate is set by the escape of what leaves.", "reaction_energy_with_the_by_product_adsorbed_eV": {"rev-vdW-DF2": -0.86, "optB88-vdW": -0.77}, "reaction_energy_with_the_by_product_in_the_gas_eV": {"r²SCAN+rVV10": 1.84, "rev-vdW-DF2": 1.58, "optB88-vdW": 1.45, "spread": "0.39 eV (21%)"}, "vibrations": "calculated", "log10_rate_per_molecule_per_second": {"r²SCAN+rVV10": [-14.5, -9.3, -6.3], "rev-vdW-DF2": [-10.7, -6.8, -4.2], "optB88-vdW": [-9.2, -5.6, -3.2], "spread": [5.3, 3.7, 3.1]}, "notes_on_the_results": {"doubts": ["The layer is crowded, in that its weakest molecule gains 0.5 eV less than a lone one in r²SCAN+rVV10. Any one molecule's loss can relieve that, so a fast loss may only thin the layer."]}}}, "SiOCH": {"form": "a layer of C₆H₆N and H from aniline, held by N–Si bonds, in which each molecule has opened one of the face's own bonds (aniline → C₆H₆N* + H*)", "doubts": ["Some of these results are doubtful; see the notes after them."], "height_Å": 5.3, "bonds_to_the_face": {"N–Si": {"for_each_molecule": 1.0, "mean_Å": 1.73}}, "hydrogen_bonds": {"the face's O–H to its N": {"for_each_molecule": 0.2, "mean_Å": 1.81}}, "share_of_the_face_hidden_from_above": 0.88, "widest_opening_from_above_Å": 2.2, "widest_opening_with_one_missing_Å": 3.1, "face's_protons_left_in_the_cell": {"O–H": 8}, "energy_of_adding_the_first_eV": {"r²SCAN+rVV10": -0.95, "rev-vdW-DF2": -0.88, "optB88-vdW": -1.04, "HSE06-D3(BJ)": -1.04, "ωB97M-V": -0.98, "spread": "0.16 eV (17%)"}, "notes_on_the_results": {"doubts": ["By r²SCAN+rVV10 this form wouldn't be taken up in 100 s at 100 Pa and then stay for a second, between 100 and 300 °C, so the layer may not form.", "Its first molecule's energy is -0.95 eV in r²SCAN+rVV10, where the separate calculation of its reactions on the clean face gave -0.54, at another site or in another pose or cell.", "The layer with a hole lies 0.5 eV above the best packing of as many molecules, and one of its face's atoms is 3.3 Å from its place on the clean face. So the hole may be more reactive than a site that was never filled."]}}}, "precursor_on_a_full_layer": {"Ru(0001)": {"cell": "1.57 nm², with 139 atoms in the slab and its layer, 2×2 k-points and a cutoff of 510 eV", "whole_molecule": {"shortest_distances_Å": {"its H to the face's Ru": 2.58}, "height_of_its_Ru_above_the_undisturbed_layer's_highest_heavy_atom_Å": 3.0, "bader_charge_of_the_bound_molecule_e": -0.03, "binding_energy_eV": {"r²SCAN+rVV10": -1.11, "rev-vdW-DF2": -0.91, "optB88-vdW": -1.17, "spread": "0.26 eV (23%)"}, "vibrations": "estimated", "desorption": {"log10_prefactor_per_second_at_250_C": 18.9, "log10_rate_constant_per_second": {"r²SCAN+rVV10": [7.0, 9.3, 10.8], "rev-vdW-DF2": [9.4, 11.3, 12.5], "optB88-vdW": [6.3, 8.7, 10.4], "spread": [3.1, 2.6, 2.1]}}}, "fastest_reaction_by_r²SCAN+rVV10_at_250_C": {"equation": "Ru(dmpd)₂ → C₁₄H₂₁Ru* + H*, by C–H scission", "doubts": ["Some of these results are doubtful; see the notes after them."], "sort": "scission of one of its C–H bonds", "lengths_at_its_top_Å": {"C–H, parting": 1.53}, "barrier_eV": {"r²SCAN+rVV10": 1.14, "rev-vdW-DF2": 1.24, "optB88-vdW": 1.34, "spread": "0.20 eV (18%)"}, "top_eV": {"r²SCAN+rVV10": 0.02, "rev-vdW-DF2": 0.33, "optB88-vdW": 0.16, "spread": "0.31 eV"}, "reaction_energy_eV": {"r²SCAN+rVV10": -0.87, "rev-vdW-DF2": -0.53, "optB88-vdW": -0.66, "spread": "0.34 eV (39%)"}, "vibrations": "estimated", "log10_prefactor_per_second_at_250_C": 13.1, "notes_on_the_results": {"doubts": ["By r²SCAN+rVV10 at 250 °C its H could return within a second, so its rate holds only if that H is carried off."]}}, "log10_rate_of_the_fastest_reaction_per_site_per_second": {"r²SCAN+rVV10": [-0.1, -0.5, -0.7], "rev-vdW-DF2": [-3.8, -3.5, -3.2], "optB88-vdW": [-1.8, -1.9, -1.9], "spread": [3.7, 3.0, 2.5]}, "other_reactions": [{"equation": "[C₆H₅N]H* + Ru(dmpd)₂ → [C₆H₅N]Ru(dmpd)* + Hdmpd, where the inhibitor's group is in square brackets", "r²SCAN+rVV10": {"top_eV": 1.42, "reaction_energy_with_the_by_product_in_the_gas_eV": -0.43}}]}, "SiOCH": "It wasn't calculated, since this layer isn't shown to stay at any of these temperatures, by any of the methods."}, "precursor_on_a_layer_with_one_molecule_missing": {"Ru(0001)": {"cell": "1.57 nm², with 126 atoms in the slab and its layer, 2×2 k-points and a cutoff of 510 eV", "not_searched": ["No further reaction was searched, since in the learned potential the precursor reacts freely with the face itself."], "whole_molecule": {"shortest_distances_Å": {"its C to the face's Ru": 2.17, "its Ru to the face's Ru": 2.63}, "height_of_its_Ru_above_the_undisturbed_layer's_highest_heavy_atom_Å": 0.1, "bader_charge_of_the_bound_molecule_e": -0.94, "binding_energy_eV": {"r²SCAN+rVV10": -2.68, "rev-vdW-DF2": -2.02, "optB88-vdW": -1.82, "spread": "0.86 eV (32%)"}, "vibrations": "estimated", "desorption": {"log10_prefactor_per_second_at_250_C": 20.3, "log10_rate_constant_per_second": {"r²SCAN+rVV10": [-12.1, -5.9, -1.7], "rev-vdW-DF2": [-4.4, 0.4, 3.6], "optB88-vdW": [-1.9, 2.4, 5.2], "spread": [10.2, 8.3, 6.9]}}}, "fastest_reaction_by_r²SCAN+rVV10_at_250_C": {"equation": "Ru(dmpd)₂ → C₁₄H₂₁Ru* + H*, by C–H scission", "sort": "scission of one of its C–H bonds", "lengths_at_its_top_Å": {"C–H, parting": 1.4}, "barrier_eV": {"r²SCAN+rVV10": 0.04, "rev-vdW-DF2": 0.04, "optB88-vdW": 0.09, "spread": "0.05 eV"}, "top_eV": {"r²SCAN+rVV10": -2.64, "rev-vdW-DF2": -1.98, "optB88-vdW": -1.73, "spread": "0.91 eV (34%)"}, "reaction_energy_eV": {"r²SCAN+rVV10": -3.31, "rev-vdW-DF2": -2.69, "optB88-vdW": -2.46, "spread": "0.85 eV (26%)"}, "vibrations": "estimated"}, "log10_rate_of_the_fastest_reaction_per_site_per_second": {"r²SCAN+rVV10": [4.2, 4.1, 4.1], "rev-vdW-DF2": [4.2, 4.1, 4.1], "optB88-vdW": [4.2, 4.1, 4.1], "spread": [0.0, 0.0, 0.0]}}, "SiOCH": "It wasn't calculated, since this layer isn't shown to stay at any of these temperatures, by any of the methods."}, "comparison": {"about": "These are calculated steps on ideal slabs, and no forecast of whether or where a film grows, even where the methods agree. A rule that we built on such steps called 22 of 50 published cases of selective deposition rightly (44%), where always saying “no selectivity” gets 25. What follows comes from the same states as the rates above. The precursor's uptake is how often an empty site gains it for at least a second. Where the bound molecule stays that long, every collision is assumed to count, less any that a calculated saddle before that state turns back. Otherwise it's the collisions times the chance of its likeliest reaction that leaves its central atom there. It has a range where a product can fall back or carry that atom off, or where the whole molecule, if it ignored its neighbours, would fill most sites but leaves within a second, as the further step that uses that state up takes a second or no time. Where r²SCAN+rVV10 has a by-product leave within that second, its calculated exit is the further step, and gives no range. By our own criterion the inhibitor stays where a lone molecule takes the layer's form within 100 s at 100 Pa, and then can't return to the gas within a second. A form that loses an H to a metal, or an acidic one to a bare metallic nitride's N or a metal's adsorbed O (whose hop to the metal is assumed), stays instead unless it's over 0.2 eV uphill in free energy, with that H adsorbed or gone as H₂ at 0.1 Pa, and always where we lack the H's energy. The layer is then taken to be complete, unless heat removes one of its molecules, or takes one over the top of a scission on a metal (other than a β hydrogen's), within a second, which may only thin it, and the precursor then has no rate. Nor has it where a form that wouldn't last crosses such a top, or loses one of two fragments other than H, sooner than it returns to the gas. Otherwise, where no form stays the surface is taken to be clean, though a few molecules may still break there, and where only another form does, whose layer wasn't calculated, the precursor has no rate. A layer is full by our own cut-off on what a further molecule gains, and a missing molecule's site is as it was before the inhibitor came. Further bonds, cross-links and reactions of a molecule's leftover ligands are left out, and only a few sorts of loss were searched. A form that has given off a by-product is assumed not to return, though on a hydroxylated oxide it might, by taking a neighbouring OH's proton.", "the_inhibitor's_fate": {"Ru(0001)": {"note": "These leave out its decomposition, which has no calculated rate.", "r²SCAN+rVV10": ["stays unless it decomposes", "stays unless it decomposes", "stays unless it decomposes"], "rev-vdW-DF2": ["stays unless it decomposes", "stays unless it decomposes", "stays unless it decomposes"], "optB88-vdW": ["stays unless it decomposes", "stays unless it decomposes", "stays unless it decomposes"]}, "SiOCH": {"r²SCAN+rVV10": ["doesn't stay by the paths that were found", "doesn't stay by the paths that were found", "doesn't stay"], "rev-vdW-DF2": ["doesn't stay by the paths that were found", "doesn't stay by the paths that were found", "doesn't stay"], "optB88-vdW": ["doesn't stay by the paths that were found", "doesn't stay by the paths that were found", "doesn't stay"], "HSE06-D3(BJ)": ["doesn't stay by the paths that were found", "doesn't stay by the paths that were found", "doesn't stay"], "ωB97M-V": ["doesn't stay by the paths that were found", "doesn't stay by the paths that were found", "doesn't stay"]}}, "log10_of_the_precursor's_uptake_on_Ru(0001)_over_that_on_SiOCH": {"without the inhibitor": {"r²SCAN+rVV10": [10.8, 9.5, 8.7], "rev-vdW-DF2": [11.5, 10.2, 9.3], "optB88-vdW": [7.7, 7.0, 6.6], "spread": [3.8, 3.2, 2.7]}}, "at_250_C": {"the inhibitor": "By r²SCAN+rVV10, on Ru(0001) the inhibitor stays unless it decomposes, and on SiOCH it doesn't stay by the paths that were found. On Ru(0001) one more molecule would still lower the free energy, by about 0.2 eV, so a real layer may be denser, and may block better. On Ru(0001) no rate is given for the layer's loss by heat. The film's own surface is like Ru(0001), so in this model further doses of the inhibitor would fare on the film as they do there.", "without the inhibitor": "By r²SCAN+rVV10, on Ru(0001) the precursor binds by 3.7 eV and stays, and is assumed to be taken up at every collision, which is an upper limit, as any barrier on its way in is left out. On Ru(0001) its bound state already has a bond far longer than in the gas, and so is partly reacted. On SiOCH the precursor is taken up by reacting (O–H* + Ru(dmpd)₂ → O–Ru(dmpd)* + Hdmpd), at about 10^-5 s⁻¹. On SiOCH that reaction may have an easier way than the one that is given, so the rate may be too low. Its calculated uptake is at least tenfold faster on Ru(0001) by all 3 methods."}}, "run_times": {"about": "Measured hours of all the calculations that this pair draws on, most of which other records share. A card is a GPU.", "programs": ["dft", "dft", "PET-MAD-S 1.6.0", "dft-python", "simple-dftd3 1.7"], "r²SCAN+rVV10": {"core_hours": 1248.3, "card_hours": 0.41}, "rev-vdW-DF2": {"core_hours": 156.73}, "optB88-vdW": {"core_hours": 171.84}, "HSE06-D3(BJ)": {"core_hours": 9.1, "card_hours": 0.08}, "ωB97M-V": {"core_hours": 106.88, "card_hours": 0.16}, "searches, and other runs": {"core_hours": 521.44, "card_hours": 0.24}}}